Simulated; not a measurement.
{"material": "amorphous Sb₃₈Ge₂₉Se₃₃", "nominal_atomic_percent": {"Ge": 29.0, "Sb": 38.0, "Se": 33.0}, "how_its_cells_were_made": "A learned potential (a NEP) cooled 6 melts of about 100 atoms (starting temperature 1200 K) at 0.7 K/ps, under 0.3 GPa, and another, PET-MAD, annealed them. VASP, in r²SCAN+rVV10 without spin, then relaxed each glass's atoms and volume at 0 K. The melts were cooled under a load, which was chosen to bring six trial glasses near their measured densities. So fast a quench leaves more disorder than a real glass has, and the composition may really crystallise or unmix.", "cell": "Number 4 of 6. One cell's values scatter about the glass's.", "atoms_in_the_cell": {"Ge": 29, "Sb": 38, "Se": 33}, "structure": {"method": "A learned potential's quench, last relaxed in r²SCAN+rVV10 by our DFT code.", "cubic_cell_side_angstrom": 14.271, "positions_angstrom": {"Ge": [[7.8, 12.83, 8.1], [9.87, 3.28, 1.38], [7.05, 1.22, 2.44], [4.86, 6.17, 3.75], [13.81, 11.74, 11.74], [2.6, 7.8, 2.98], [12.77, 8.13, 6.86], [11.34, 2.67, 4.37], [13.51, 11.67, 6.1], [8.42, 7.2, 6.0], [11.36, 3.59, 6.77], [8.06, 6.8, 9.91], [8.15, 10.06, 11.0], [12.79, 12.97, 4.1], [7.62, 11.24, 6.06], [4.66, 5.96, 11.21], [0.78, 2.51, 8.67], [3.19, 1.53, 12.25], [4.38, 13.03, 5.21], [11.02, 1.58, 8.22], [0.05, 12.82, 8.09], [0.94, 12.34, 0.73], [2.59, 6.68, 14.16], [4.05, 14.09, 9.19], [9.42, 7.96, 11.67], [12.95, 11.95, 1.81], [3.81, 13.5, 2.86], [6.91, 0.92, 7.58], [13.53, 1.2, 1.63]], "Sb": [[9.71, 11.97, 9.91], [10.21, 4.28, 11.37], [6.9, 9.02, 3.05], [6.36, 7.75, 0.52], [5.06, 10.5, 5.61], [14.01, 4.88, 13.48], [1.3, 10.16, 5.44], [9.18, 1.84, 10.17], [11.34, 9.91, 1.04], [12.66, 6.76, 4.57], [5.35, 4.22, 6.86], [12.99, 0.03, 12.16], [2.88, 1.65, 2.25], [9.25, 11.83, 0.35], [3.74, 10.69, 8.13], [9.27, 7.46, 3.4], [6.67, 14.02, 11.9], [13.3, 0.62, 9.38], [8.38, 11.55, 3.29], [6.39, 8.81, 9.29], [9.12, 7.27, 14.24], [0.44, 4.84, 5.37], [1.09, 8.3, 7.63], [8.49, 4.51, 13.75], [5.72, 2.23, 12.82], [5.08, 12.45, 13.62], [7.1, 10.38, 13.44], [13.55, 4.61, 7.96], [1.74, 3.46, 11.03], [1.34, 0.7, 14.2], [10.45, 0.05, 4.29], [2.53, 13.4, 7.16], [9.51, 5.58, 7.95], [12.48, 3.57, 2.04], [12.14, 7.83, 11.63], [10.74, 9.96, 3.85], [14.16, 8.82, 3.29], [9.66, 13.91, 12.09]], "Se": [[2.6, 11.55, 2.27], [5.89, 0.56, 5.41], [12.62, 3.38, 11.78], [4.21, 5.08, 13.38], [7.78, 3.02, 6.72], [5.16, 2.48, 1.18], [0.16, 0.5, 3.78], [2.76, 13.73, 11.13], [3.18, 5.06, 9.57], [6.0, 6.78, 6.11], [4.37, 3.83, 4.54], [12.14, 6.6, 14.02], [8.81, 1.2, 0.71], [1.19, 10.8, 13.2], [8.54, 9.27, 7.28], [6.01, 13.13, 1.78], [11.79, 10.44, 12.01], [11.83, 10.32, 7.08], [9.21, 3.68, 3.66], [6.71, 4.93, 10.54], [0.55, 11.09, 9.64], [1.87, 5.6, 1.89], [1.07, 6.89, 12.36], [6.74, 5.66, 2.31], [4.71, 8.28, 11.38], [3.26, 8.76, 0.68], [11.29, 7.39, 8.62], [5.57, 12.19, 9.36], [2.26, 6.54, 6.08], [10.29, 13.93, 6.9], [2.05, 1.84, 6.8], [11.82, 13.93, 0.97], [5.27, 1.84, 9.13]]}}, "density": {"method": "The volume that VASP's r²SCAN+rVV10 gave after the learned potential's quench.", "known_error": "It was about 4% under the measured density in 32 chalcogenide glasses and films.", "g_per_cm3": 5.34}, "thermal_conductivity": {"method": "Calculated by the harmonic theory of Allen and Feldman, in r²SCAN+rVV10 without spin, by our plane-wave PAW DFT code. That relaxed the cell's atoms again at its volume, to 0.003 eV/Å, and found its force constants by perturbation theory, at 300 eV and Γ. They were interpolated to 4×4×4 wavevectors. The long-ranged forces of the Born charges are left out in this cell, where the filled and empty levels at that k-point, which may be a defect's, lie within 0.5 eV, and the levels there are smeared by 0.05 eV. A mode's diffusivity sums its couplings to the others by the heat flux, and we gave that sum's delta function a Gaussian's standard deviation of 0.38 meV, which is four spacings of the lower half of the modes. The modes have Bose–Einstein statistics, and the structure is frozen at every temperature. Anharmonicity, the long free paths of sound waves, any electrons' heat and a film's interfaces are left out.", "known_error": "It usually reads low, and it failed its check on changes. For about 35 chalcogenide glasses and films at room temperature, it gave a median of about 0.75 of the measured value, and 0.6 to 1.15 for eight in ten. Most bulk selenides read about 0.7, as did Ge₂Sb₂Te₅, the best-measured film, while one laboratory's films and two Te-rich glasses mostly read high. It followed the changes among bulk Ge–Ga–Se glasses, but among like tellurides it did worse than assuming none. Other temperatures are unchecked, and many such glasses soften or crystallise below 600 K.", "at_300_k_w_per_m_k": 0.171, "along_x_y_and_z_at_300_k_w_per_m_k": [0.172, 0.157, 0.184], "by_temperature_w_per_m_k": {"100 K": 0.157, "150 K": 0.165, "200 K": 0.169, "250 K": 0.17, "300 K": 0.171, "400 K": 0.172, "500 K": 0.172, "600 K": 0.173}}, "run_times": ["r²SCAN+rVV10 relaxation, perturbation theory and Allen–Feldman sums in our DFT code (100 atoms): 989 s on 16 vCPUs (AMD EPYC)."]}